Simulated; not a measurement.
{"formula": "NiCl2", "space_group": "R-3m", "property": "barrier to an ion's migration", "of": {"ion": "Cl", "charge": -1, "mechanism": "vacancy", "path": "the easiest"}, "method": {"name": "HSE06 in a supercell, on paths from nudged elastic bands in the learned potential PET-OMat", "program": "The DFT code, with UPET 0.3.1 and ASE 3.30 for the paths", "known_error": "In our tests on 21 barriers of charged defects in insulators, nearly all of them vacancies, HSE06 missed the measured one by 0.16 eV on average and was too low in 17, where r²SCAN missed by 0.13 eV; none of those tests was on a magnet."}, "notes": ["The barrier is the least energy, above the lowest form of one isolated vacancy, at which the hops that were found join into an endless path. The energy to make the vacancy, its binding to other defects, and zero-point motion are left out.", "The potential's own figures and the size corrections come from structures that the learned potential PET-OMat relaxed and DFT didn't. The potential was trained on PBE, and has no notion of charge.", "Each energy has its own size correction, for the strain between the defect and its periodic copies, which the potential finds in a cell of 288 atoms. The nearest copies lie hardly farther off in the larger cell, so it shows only part of the strain.", "HSE06 samples the supercell's whole zone with one special k-point.", "The search follows a limited number of forms and hops, and can miss a lower path.", "Fixed settings of the search for hops, unless a run says otherwise: BFGS relaxes the defect's forms to 0.015 eV/Å or for 150 steps, whichever comes first. Each hop is first relaxed halfway along, in up to 5 of the roomiest ways past the atoms in between. Only hops that may bear on a barrier, and a few more, get a band, by one of those ways. Another way gets one only if its middle lies below that band's top, so a lower way can be missed. A band starts with 5 to 9 images between its ends, and has springs of 1 eV/Å² and the improved tangent. FIRE moves it to 0.3 eV/Å or for 25 steps, and then, with its top image climbing and looser limits for the others, to 0.04 eV/Å or for 80 steps. A band that passes a resting place is split there. A top image that hasn't settled is then moved on its own, by BFGS. A hop is given up if its ends relax to other places, if over 0.12 eV/Å is left on its top image, or if an atom jumps over 2.2 Å between images. In a larger cell BFGS relaxes each form and saddle to 0.01 eV/Å or for 110 steps, with a saddle kept from moving along its unstable mode, or along its band if none is found. It counts as lost there if its fastest atom's distance to one of its 4 nearest neighbours changes by over 0.3 Å. Any band still running 120 minutes into the search is stopped, and so is any relaxation at 180 minutes.", "Fixed settings of the denser bands in PET-OMat: up to 12 hops that still have no saddle, and may decide the easiest path or the barrier that was asked for, get such bands from two starts, and keep the lower. Those have 7 to 35 images between their ends, whatever number the run has set, and springs of 5 eV/Å². FIRE moves them whole for up to 250 steps, and only then do their top images climb, by BFGS. They are given up 220 minutes into the search, and in this potential the search's other two limits on time are 180 minutes longer than usual.", "Fixed settings of DFT's correction of a hop: it takes up to 10 quasi-Newton steps, which start from the potential's force constants and move no atom over 0.2 Å. They end once the next is predicted to change the energy by under 0.02 eV, or 0.06 after the last that is allowed, and that change is added. A saddle whose first forces reach 0.15 eV/Å (rms) is also tested by a step off it, if any step is left. HSE06 takes its own such steps after the semilocal functional's, from that one's geometry and force constants wherever it has settled the cell.", "The remaining notes are on the crystal's structure and ground state.", "In our tests on five chlorides and bromides, the gap in r²SCAN with a U was up to 1.5 eV too narrow.", "r²SCAN+U+rVV10 can choose the wrong magnetic order, or give one to a crystal that really has none."], "caution": "Some of these results are doubtful; see the notes after them.", "values": {"barrier_eV": 1.13, "path_crosses_the_crystal": "in the ab plane", "hops_calculated_in_DFT": [{"between": "two Cl sites", "length_Å": 3.47, "direction": "along a", "saddle_above_the_lowest_form_eV": 1.13}], "neighbours_of_the_moving_ion": {"at_the_limiting_saddle": "1 Ni at 2.19 Å, 2 more Ni at 3.00 Å and 4 Cl at 3.02 to 3.29 Å", "nearest_other_atom_there": "Cl at 3.71 Å", "nearest_Ni_there_had_they_not_moved": "2.06 Å", "nearest_Ni_when_it_is_on_its_lattice_site": "3 at 2.40 Å"}, "size_correction_in_the_barrier_eV": -0.01, "by_the_learned_potential_alone": {"barrier_eV": 1.01, "energies_along_the_limiting_hop_without_size_correction_eV": [0.0, 0.18, 0.48, 0.82, 1.03, 0.82, 0.48, 0.17, 0.0], "limiting_hop_bows_by_Å": 0.5}}, "structure": {"cell": {"a": 3.467, "c": 17.229}, "sites": [["Ni", "3a", 0, 0, 0], ["Cl", "6c", 0, 0, 0.2562]], "relaxed_in": "r²SCAN+U+rVV10 (U = 2.4 eV on Ni)", "starting_structure": "a measured one from the Crystallography Open Database"}, "ground_state": {"method": "r²SCAN+U+rVV10", "program": "dft", "energy_above_hull_meV_per_atom": 0, "magnetic_order": "antiferromagnetic"}, "notes_on_the_results": {"notes": ["The supercell has 96 atoms and repeats every 13.9 Å, with the crystal's lattice held. The vacancy is made by removing Cl⁻, against a uniform background charge, so no polaron goes with it. The lattice is r²SCAN+U+rVV10's, and HSE06's own could give another barrier. Nothing is added to HSE06 for the dispersion forces that the ground state's method has. The potential has no notion of charge, so its own energies may be those of another charge.", "For comparison, r²SCAN+U+rVV10 by the DFT code puts the limiting saddle 1.17 eV above the same form of the vacancy, with the same correction for the cell's size, where HSE06 has 1.13.", "The supercell's net moment is 0.0 μB with the vacancy at rest, and 0.0 at the saddle. Each was started from one pattern of spins, and other states of the spins or orbitals, which weren't searched, could shift the barrier.", "On the vacancy as r²SCAN+U+rVV10 had relaxed it, HSE06 found forces of 0.11 eV/Å (rms), and took 1 step, which moved atoms by up to 0.03 Å. On the saddle as r²SCAN+U+rVV10 had relaxed it, HSE06 found forces of 0.11 eV/Å (rms), and took 1 step, which moved atoms by up to 0.03 Å.", "Of 5 candidate hops, the potential has a finished band for 4. With no correction for the cell's size, it has the limiting hop's top at 1.03 eV. The lowest hops that this calculation left to the potential are one of 3.33 Å along ⟨2 −2 1⟩, with its top at 1.37 eV; one of 3.68 Å along ⟨2 −2 1⟩, at 1.57 eV; one of 4.81 Å, at 3.13 eV. Those with no finished band include one of 5.05 Å, whose roughly relaxed middle lies at 3.11 eV.", "HSE06's barrier was sought only for the easiest path. In the semilocal functional, the easiest path takes 1.17 eV, and joining hops into one network in all three directions takes 1.72 eV, by a calculation that rests partly on structures which only the potential relaxed.", "To the potential this lattice is squeezed, with a mean pressure of 1.2 GPa, which can shift its own values. PET-OMat takes no spins as input, and learned mostly from parallel ones.", "In the supercell the potential has 1.03 eV for the saddle that limits its own easiest path, and on the same structures, with no atom moved, a second potential, MACE-MPA-0, has 1.10 eV."]}, "run_times": {"this_property": ["PBEsol+U single point (6 atoms, 25 k-points, spin-polarised): 5 s on 4 vCPUs (AMD EPYC).", "HSE06 single point, 2 runs (6 atoms, 25 k-points, spin-polarised): 5 to 7 s each on 16 vCPUs (AMD EPYC).", "HSE06 single point, 4 runs (95 atoms, 1 k-point, spin-polarised, charged cell): 1.9 to 2.9 min each on 32 vCPUs (AMD EPYC), summing to 10 min.", "r²SCAN+U+rVV10 single point (6 atoms, 25 k-points, spin-polarised): 5 s on 4 vCPUs (AMD EPYC).", "r²SCAN+U+rVV10 single point, 5 runs (95 atoms, 1 k-point, spin-polarised, charged cell): 27 to 47 s each on 16 vCPUs (AMD EPYC), summing to 3.4 min.", "The learned potential PET-OMat, relaxations and nudged elastic bands for a vacancy's hops, then single points of the smaller cell in MACE-MPA-0 (95 atoms, at least 4 paths, minima and saddles relaxed again with 287 atoms): 4.5 min on 16 vCPUs (AMD EPYC).", "The learned potential PET-OMat, finite-difference Hessian to precondition DFT's steps, 2 runs (95 atoms): 64 to 66 s each on 4 vCPUs (AMD EPYC).", "Together these used 7.7 vCPU-hours."]}}